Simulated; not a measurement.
{"formula": "Ca3La2Au4", "space_group": "P2_1/c", "property": "electric field gradients and quadrupole couplings", "method": {"name": "r²SCAN", "program": "dft", "known_error": "These runs use's own PAW data, which differ from the ground state's."}, "notes": ["The gradients are for atoms at rest. Vzz is the tensor's principal value of largest size. A coupling is the size of eQVzz/h, for the isotope's tabulated quadrupole moment Q (Stone, IAEA, INDC(NDS)-0833, 2021). A site's number counts its element's sites in the structure's order.", "Spin–orbit coupling is left out, which can move the gradients at and beside Au. In our tests it moved some heavy elements' by next to nothing, and Bi's in Bi₂Se₃ by over half."], "caution": "Some of these results are doubtful; see the notes after them.", "values": {"sites": {"Ca1": {"Vzz_1e21_V_per_m2": -1.19, "asymmetry": 0.76, "isotope": "43Ca", "quadrupole_coupling_size_MHz": 1.17, "highest_NQR_line_MHz": 0.236}, "Ca2": {"Vzz_1e21_V_per_m2": 1.18, "asymmetry": 0.25, "isotope": "43Ca", "quadrupole_coupling_size_MHz": 1.16, "highest_NQR_line_MHz": 0.248}, "La": {"Vzz_1e21_V_per_m2": -1.96, "asymmetry": 0.45, "isotope": "139La", "quadrupole_coupling_size_MHz": 9.76, "highest_NQR_line_MHz": 2.05}, "Au1": {"Vzz_1e21_V_per_m2": -21.7, "asymmetry": 0.17, "Vzz_axis": "at 21° to its shortest bond (to Au)", "isotope": "197Au", "quadrupole_coupling_size_MHz": 287, "highest_NQR_line_MHz": 144}, "Au2": {"Vzz_1e21_V_per_m2": 10.3, "asymmetry": 0.97, "Vzz_axis": "at 45° to its shortest bond (to Ca)", "isotope": "197Au", "quadrupole_coupling_size_MHz": 137, "highest_NQR_line_MHz": 78.4}}}, "structure": {"cell": {"a": 8.168, "b": 8.274, "c": 7.63, "beta": 110.06}, "sites": [["Ca", "2a", 0, 0, 0], ["Ca", "4e", 0.2515, 0.1745, 0.7575], ["La", "4e", 0.3093, 0.6742, 0.9516], ["Au", "4e", 0.0198, 0.6343, 0.1328], ["Au", "4e", 0.4235, 0.0301, 0.1547]], "relaxed_in": "r²SCAN", "starting_structure": "a calculated one from the Alexandria database"}, "ground_state": {"method": "r²SCAN", "program": "dft", "energy_above_hull_meV_per_atom": 16, "magnetic_order": "none"}, "notes_on_the_results": {"notes": ["By Löwdin's projections in the DFT code, Au1's d orbitals hold 9.64 electrons, and dxy + dx²−y² − (dxz + dyz)/2 − dz² is 0.00, with z along the axis of Vzz; Au2's d orbitals hold 9.64 electrons, and dxy + dx²−y² − (dxz + dyz)/2 − dz² is 0.00, with z along the axis of Vzz. These counts move charge from anions to cations, so they compare only between sites with like neighbours, and to about 0.03 electron. A positive imbalance makes Vzz more positive, but uneven p orbitals, which aren't counted, often outweigh it.", "The gradient at Au1 and Au2 is less sure than the known error says. Those of linear gold(I) were 11 to 38% too small, and those of square-planar gold(III) up to 1.9 mm/s off, most of all where the measured one is near zero.", "At Ca1, Ca2 and La, a coarser mesh of k-points may change the gradient by up to a quarter, or by 0.04 × 10²¹ V/m² where it is small.", "Where the asymmetry is near 1, Vzz's sign and axis say little."]}, "run_times": {"this_property": ["r²SCAN single point with electric field gradients (18 atoms, 392 k-points): 56 s on 16 vCPUs (Intel Xeon).", "r²SCAN single point with electric field gradients on a coarser k-mesh as a check (18 atoms, 180 k-points): 88 s on 4 vCPUs (Intel Xeon).", "r²SCAN single point (18 atoms, 180 k-points): 1.9 min on 16 vCPUs (Intel Xeon).", "Together these used 52 vCPU-minutes."]}}